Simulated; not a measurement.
{"formula": "Y2Au4Ga3Al", "space_group": "P-4m2", "property": "optical response and colour of a metal", "method": {"name": "r²SCAN", "program": "dft", "known_error": "In our tests on 21 metals, its reflectance near 633 nm missed the measured one by 4 percentage points in the median, but by 19 to 28 in copper, TiN and AuAl₂, and in an earlier test by 38 in VN."}, "notes": ["The spectrum is that of independent particles, without local fields or spin–orbit coupling. The free electrons' damping isn't calculated, but taken as 0.1 eV. The transitions between bands are smeared by 0.1 eV, and their lifetimes, which would smooth peaks and dips, are left out.", "A reflectance is a flat surface's at normal incidence, and the colour is that of its mirror reflection in daylight. They and ε are means over polarisations. The film is free-standing and has that mean ε, and the sunlight is AM1.5G. The sphere is far smaller than the wavelength, and a value for a range is a mean over photon energy. The dip is the lowest clear local minimum from 390 to 750 nm, and its place is only rough.", "r²SCAN puts the filled d bands of Au too high, so any transitions from them begin too low, in a true metal by some tenths of an eV.", "The lowest plasmon is taken as the first energy at which ε₁ rises through zero with an ε₂ under 2, or under 5 if that zero is sharp. The strongest peak of energy loss can lie far higher. Over 8 eV ε₁ often grazes zero, so the plasmon can be many eV wide, and another zero could have counted. Its energy hasn't been tested against measurement."], "structure": {"cell": {"a": 4.277, "c": 10.676}, "sites": [["Y", "2g", 0, 0.5, 0.2454], ["Au", "1a", 0, 0, 0], ["Au", "1b", 0.5, 0.5, 0], ["Au", "2g", 0, 0.5, 0.6336], ["Ga", "1c", 0.5, 0.5, 0.5], ["Ga", "2g", 0, 0.5, 0.8643], ["Al", "1d", 0, 0, 0.5]], "relaxed_in": "r²SCAN", "starting_structure": "a calculated one from the Alexandria database"}, "values": {"unscreened_plasma_energy_of_free_electrons_eV": 5.72, "least_unscreened_plasma_energy_over_polarisations_eV": 5.5, "polarisation_of_plasmon_and_onset": "none, as they are those of the mean ε", "lowest_plasmon_eV": 13.59, "interband_onset_eV": null, "reflectance_percent": {"450 nm": 47, "550 nm": 49, "633 nm": 56, "650 nm": 59}, "permittivity_at_633_nm": {"ε1": -4.8, "ε2": 12}, "dip_in_reflectance": {"wavelength_nm": 390, "reflectance_percent": 42}, "interband_ε2": {"0.5 eV": 48, "0.75 eV": 35, "1 eV": 22, "1.25 eV": 14, "1.5 eV": 18, "2 eV": 11, "3 eV": 10, "5 eV": 6.9}, "plasmonic_quality_−ε1/ε2_at_633_nm": 0.41, "colour_CIELAB": {"L*": 76, "a*": 3, "b*": 2, "C*": 4}, "sunlight_absorbed_by_an_opaque_piece_percent": 38, "daylight_through_a_10_nm_film_percent": 33, "width_of_hyperbolic_range_eV": 0.0, "absorption_of_a_small_sphere_in_water_um2_per_um3": {"400 to 700 nm": 21, "700 to 1350 nm": 6.2}, "mean_interband_ε2_from_800_to_2500_nm": 25}, "ground_state": {"method": "r²SCAN", "program": "dft", "energy_above_hull_meV_per_atom": 1, "magnetic_order": "none"}, "notes_on_the_results": {"notes": ["The free electrons' plasma energy is 5.72 eV (5.8 across c and 5.5 along c). The mean ε₁ first rises through zero at 3.08 eV, but with an ε₂ of 10 that is too damped to count as a plasmon. The lowest zero that is sharp, or has little loss, is the plasmon at 13.59 eV.", "The mean ε₂ of the transitions between bands is already over 1 at 0.3 eV, the lowest energy that is looked at, so no onset is given. A clear window, in which it stays under 1 just above the plasmon, is looked for only where the plasmon lies under 5 eV.", "At 633 nm, by axis, ε is −3.2 + 13i across c and −7.9 + 8.7i along c. Depending on the polarisation, it reflects 53% across c and 64% along c, a contrast of 12 points by the unrounded values.", "The absorption of a small sphere of it in water has no strong, clear peak between 0.5 and 5 eV, but rises to 76 μm² per μm³ by 5 eV. The sphere's plasmon needs ε₁ near −3.5 and a small ε₂.", "From 3.07 eV to 3.42 eV, ε₁ is negative for one polarisation and positive for another, and that is the widest of several such stretches. But to count as hyperbolic it has to be larger in size than ε₂ in both, and no such range is 0.05 eV wide. Within that stretch it comes nearest at 3.24 eV, where ε is 1.1 + 11i across c and −0.68 + 11i along c."]}, "run_times": {"this_property": ["r²SCAN single point with independent-particle optics (10 atoms, 294 k-points, 147-point k-mesh for the optics, 140 bands, k·p interpolation between the k-points): 68 s on 4 vCPUs (AMD EPYC)."]}}